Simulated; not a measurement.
{"formula": "LuY3S4", "space_group": "C2/m", "property": "relaxed structure and formation energy", "method": {"name": "r²SCAN", "program": "dft", "known_error": "On compounds other than oxides and halides in our tests, it missed measured formation enthalpies by 0.06 eV per atom and volumes by 1.6% on average. Its competing phases and elements may have used any of our builds. Put on one zero, their energies agreed within 0.13 meV per atom in nine of ten, but about one magnetic run in fifty ended in another state."}, "notes": ["A learned potential took the relaxation's first steps, and DFT finished it. No distortion of lower symmetry was looked for, except any that an order of spins or orbitals brings, so the crystal may be unstable against one.", "The hull is built from a list of measured and predicted phases of these elements, in the same method. Most of those were relaxed by a learned potential and then loosely by DFT, which in a few left the potential's cell as it was.", "In our tests the cohesive energies of 22 transition metals missed by 0.4 eV per atom on average, and a compound carries its elements' errors in proportion.", "The states at the Fermi level are averaged over about 0.1 eV.", "A label such as Y1 counts that element's sites, in the structure's order.", "The formation energy is relative to hcp Lu (ferromagnetic in r²SCAN, unlike the real metal; the moments lower that metal by about 25 meV per Lu atom), hcp Y (ferromagnetic in r²SCAN, unlike the real metal; the moments lower that metal by about 40 meV per Y atom) and orthorhombic S₈.", "Our list of phases has no other structure of this formula, so none was compared."], "structure": {"cell": {"a": 12.872, "b": 3.875, "c": 6.722, "beta": 100}, "sites": [["Lu", "2a", 0, 0, 0], ["Y", "2d", 0, 0.5, 0.5], ["Y", "4i", 0.2472, 0, 0.7459], ["S", "4i", 0.1232, 0, 0.367], ["S", "4i", 0.3783, 0, 0.1189]], "relaxed_in": "r²SCAN", "before_relaxation": {"source": "a guess, made by putting other elements into another crystal's structure, and relaxing or resizing it with learned potentials", "space_group": "C2/m", "cell": {"a": 12.871, "b": 3.892, "c": 6.733, "beta": 99.94}, "sites": [["Lu", "2a", 0, 0, 0], ["Y", "2d", 0, 0.5, 0.5], ["Y", "4i", 0.2468, 0, 0.7486], ["S", "4i", 0.1238, 0, 0.3675], ["S", "4i", 0.3792, 0, 0.1193]]}}, "values": {"formation_energy_eV_per_atom": -2.214, "energy_above_hull_meV_per_atom": 2, "cohesive_energy_eV_per_atom": 5.78, "band_gap_eV": 0.0, "states_at_fermi_level_per_eV_per_atom": 0.44, "unenhanced_sommerfeld_coefficient_mJ_per_K2_per_mol_of_atoms": 1.03, "density_g_per_cm3": 5.73, "volume_Å3_per_atom": 20.64, "magnetic_order": "none", "dimensions_of_bonding": 3, "is_polar": false, "nearest_neighbours_Å": {"Lu–S": 2.69, "Y–S": 2.75}, "neighbours": {"Lu": "6 S (2 at 2.69 and 4 at 2.70 Å) [LuS₆ octahedron]", "Y1": "6 S (4 at 2.75 and 2 at 2.76 Å) [YS₆ octahedron]", "Y2": "6 S at 2.75 to 2.78 Å [YS₆ octahedron]", "S1": "1 Lu at 2.69 Å and 5 Y (4 at 2.75 and 1 at 2.76 Å)", "S2": "2 Lu at 2.70 Å and 4 Y (1 at 2.76, 1 at 2.77 and 2 at 2.78 Å)"}, "shortest_distances_of_other_pairs_Å": {"Y–Y": 3.84, "Lu–Y": 3.86, "Lu–Lu": 3.88}, "lowest_mixture_of_other_formulas": [{"formula": "YS", "space_group": "Fm-3m", "share_of_atoms": 0.5, "formation_energy_eV_per_atom": -2.264, "structure_is_from": "the Materials Project"}, {"formula": "LuYS2", "space_group": "R-3m", "share_of_atoms": 0.5, "formation_energy_eV_per_atom": -2.168, "structure_is_by_analogy": true}], "energy_above_that_mixture_meV_per_atom": 2}, "notes_on_the_results": {"notes": ["Through its 6 S, Lu shares edges with 2 Lu and 10 Y, and corners with 6 Y. Through its 6 S, Y1 shares edges with 4 Lu and 8 Y, and corners with 6 Y (Y–S–Y 177°). Through its 6 S, Y2 shares edges with 3 Lu and 9 Y, and corners with 3 Lu and 3 Y (Y–S–Y 177°).", "The relaxed crystal is itself among the listed phases, one built by analogy with a form of Sm₃YS₄.", "No lower state came from starting with parallel spins."]}, "run_times": {"relaxation_and_ground_state": ["The learned potential PET-MAD, first guess at the structure, which DFT may not use (8 atoms): 12 s on 4 vCPUs (Intel Xeon).", "r²SCAN single point, 4 runs (8 atoms): from 13 s (216 k-points, light settings) to 24 s (216 k-points, spin-polarised, light settings) on 4 vCPUs (Intel Xeon), summing to 74 s.", "r²SCAN single point (8 atoms, 588 k-points): 16 s on 16 vCPUs (Intel Xeon).", "r²SCAN relaxation, 2 runs (8 atoms, 4 steps): 13 s (240 k-points) and 23 s (588 k-points) on 16 vCPUs (Intel Xeon).", "r²SCAN single point with band energies (8 atoms, 270 k-points, bands at 366 k-points): 6 s on 16 vCPUs (AMD EPYC).", "Together these used 21 vCPU-minutes."]}}